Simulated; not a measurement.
{"formula": "FeNiGaAl", "space_group": "F-43m", "property": "optical response and colour of a metal", "method": {"name": "r²SCAN", "program": "dft", "known_error": "In our tests on 21 metals, its reflectance near 633 nm missed the measured one by 4 percentage points in the median, but by 19 to 28 in copper, TiN and AuAl₂, and in an earlier test by 38 in VN."}, "notes": ["The spectrum is that of independent particles, without local fields or spin–orbit coupling. The free electrons' damping isn't calculated, but taken as 0.1 eV. The transitions between bands are smeared by 0.1 eV, and their lifetimes, which would smooth peaks and dips, are left out.", "A reflectance is a flat surface's at normal incidence, and the colour is that of its mirror reflection in daylight. They and ε are means over polarisations. The film is free-standing and has that mean ε, and the sunlight is AM1.5G. The sphere is far smaller than the wavelength, and a value for a range is a mean over photon energy.", "These are the figures of the magnetic order that is given, and can change much with that order. The plasma energy and colour can be far off if the moments are false. Its magnetic order, with its orbitals, has less symmetry than the structure, and so adds to any difference between polarisations. Domains, or warmth, would average that part out.", "The lowest plasmon is taken as the first energy at which ε₁ rises through zero with an ε₂ under 2, or under 5 if that zero is sharp. The strongest peak of energy loss can lie far higher. Over 8 eV ε₁ often grazes zero, so the plasmon can be many eV wide, and another zero could have counted. Its energy hasn't been tested against measurement.", "The remaining notes are on the crystal's structure and ground state.", "r²SCAN puts the magnetic metals Cr, Fe and Co too low in energy beside many of their compounds, so one that has been made can seem unstable, most of all where that element is among its competing phases.", "r²SCAN can give a metal moments that are too large, or that the real one lacks, and can choose the wrong order."], "caution": "The crystal's structure or ground state is in some doubt; see the notes after the results.", "structure": {"cell": {"a": 5.771}, "sites": [["Fe", "4a", 0, 0, 0], ["Ni", "4b", 0.5, 0.5, 0.5], ["Ga", "4c", 0.25, 0.25, 0.25], ["Al", "4d", 0.75, 0.75, 0.75]], "relaxed_in": "r²SCAN", "starting_structure": "a calculated one from the Alexandria database"}, "values": {"unscreened_plasma_energy_of_free_electrons_eV": 3.65, "polarisation_of_plasmon_and_onset": "in the direction in which the crystal conducts best", "lowest_plasmon_eV": 18.74, "interband_onset_eV": null, "reflectance_percent": {"450 nm": 39, "550 nm": 57, "633 nm": 60, "650 nm": 60}, "permittivity_at_633_nm": {"ε1": -4.9, "ε2": 23}, "interband_ε2": {"0.5 eV": 27, "0.75 eV": 29, "1 eV": 25, "1.25 eV": 28, "1.5 eV": 31, "2 eV": 21, "3 eV": 8.7, "5 eV": 9.6}, "plasmonic_quality_−ε1/ε2_at_633_nm": 0.21, "colour_CIELAB": {"L*": 80, "a*": -2, "b*": 16, "C*": 16}, "sunlight_absorbed_by_an_opaque_piece_percent": 45, "daylight_through_a_10_nm_film_percent": 27, "width_of_hyperbolic_range_eV": null, "absorption_of_a_small_sphere_in_water_um2_per_um3": {"400 to 700 nm": 19, "700 to 1350 nm": 4.4}, "mean_interband_ε2_from_800_to_2500_nm": 28}, "ground_state": {"method": "r²SCAN", "program": "dft", "energy_above_hull_meV_per_atom": 92, "magnetic_order": "antiferromagnetic"}, "notes_on_the_results": {"notes": ["The free electrons' plasma energy is 3.65 eV (4.2 at 14° from a, 4.2 at 14° from b and 2.3 along c). The plasmon is given for light polarised in the direction in which the crystal conducts best. That polarisation's ε₁ first rises through zero at 0.87 eV, but with an ε₂ of 18 that is too damped to count as a plasmon. The lowest zero that is sharp, or has little loss, is the plasmon at 18.74 eV.", "Up to 8 eV, the mean ε₂ of the transitions between bands has local peaks of 31 at 1.4 eV, 12 at 4.3 eV and 13 at 6.6 eV. For light polarised in the direction in which the crystal conducts best, the ε₂ of the transitions between bands is already over 1 at 0.3 eV, the lowest energy that is looked at, so no onset is given. A clear window, in which it stays under 1 just above the plasmon, is looked for only where the plasmon lies under 5 eV.", "Between 0.5 and 5 eV, a small sphere of it in water absorbs with its most prominent peak at 3.16 eV, where its cross-section for each volume is 28 μm² per μm³ and ε is −0.94 + 7.4i for the polarisation that absorbs most. By 5 eV that cross-section has risen further, to 47. The sphere's plasmon needs ε₁ near −3.5 and a small ε₂.", "From 2.59 eV to 3.23 eV, ε₁ is negative for one polarisation and positive for another, and that is the widest of several such stretches. But to count as hyperbolic it has to be larger in size than ε₂ in both, and no such range is 0.05 eV wide. Within that stretch it comes nearest at 2.78 eV, where ε is −2.8 + 10i along c and 2.3 + 7.9i along b.", "The order of its spins splits polarisations that the structure makes alike, so its contrast between polarisations and any hyperbolic range may owe something to that order, and aren't given as values.", "The remaining notes are on the crystal's structure and ground state.", "In its magnetic order, a distortion strains the crystal by up to 0.2%, which is averaged out in the structure that is given."]}, "run_times": {"this_property": ["r²SCAN single point with independent-particle optics (8 atoms, 864 k-points, 104 bands, k·p interpolation between the k-points, spin-polarised): 2.6 min on 4 vCPUs (AMD EPYC)."]}}